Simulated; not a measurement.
{"formula": "BiNi2InO6", "space_group": "R3", "property": "spontaneous polarisation and its reversal", "method": {"name": "r²SCAN+U (U = 2.4 eV on Ni), by the Berry phase along a path from a relaxed non-polar structure, at 0 K", "program": "The DFT code, with our own scripts for that structure, the path, the branch and the barrier", "known_error": "In our tests on 22 ferroelectric phases, the polarisation at 0 K was typically 28% from the one measured at finite temperature and usually too high, by half or more in all five with barriers under 5 meV per atom. At worst it was 6.6 times the measured one in SrBi₂Ta₂O₉ and 3.5 times in Sn₂P₂S₆, or 1.9 and 2.3 times other published values, which we took up only after seeing those misses. No measurement tests the barrier or the field."}, "notes": ["The polarisation is the change from the reference, a non-polar structure halfway to the reversed crystal, on the one branch that the Berry phase follows over 10 points of a path from there to the crystal, which are interpolated and not relaxed. It is the charge that this route carries, and one that moves other atoms, or turns whole molecules, can give another size or the opposite sign.", "The reference was relaxed with its symmetry held, and is given with its own axes, origin and order of sites.", "The shifts of the crystal's sites run from the reference to the crystal, and are measured from the mean of the O atoms.", "The ideal field comes from the path's steepest slope of the energy against the polarisation, with the whole crystal turning over at once. Real crystals switch at far lower fields, by moving the walls between domains, if they don't break down first.", "Of six far references that were found, DFT was given only the one that a learned potential, PET-OMat, chose after relaxing each itself. No value here is the potential's.", "References were sought only in the crystal's primitive cell. An antipolar order that needs a larger cell wasn't tried, and could lie far lower, even below the crystal.", "Where a cation has a lone pair, as Pb, Bi and Sn can, r²SCAN can greatly overstate the polar distortion, as it did in PbTiO₃ and Sn₂P₂S₆.", "Spin–orbit coupling, which the path leaves out, may narrow the gap along it, and if it closes the gap the polarisation doesn't hold.", "The remaining notes are on the crystal's structure and ground state.", "In our tests on oxides of divalent Mn or Ni, the gap in r²SCAN with a U was mostly too narrow, by up to 1.8 eV.", "r²SCAN+U can choose the wrong magnetic order, or give one to a crystal that really has none."], "caution": "Some of these results are doubtful; see the notes after them.", "structure": {"cell": {"a": 5.318, "c": 14.183}, "sites": [["Bi", "3a", 0, 0, 0], ["Ni", "3a", 0, 0, 0.2054], ["Ni", "3a", 0, 0, 0.7039], ["In", "3a", 0, 0, 0.494], ["O", "9b", 0.0382, 0.3579, 0.2731], ["O", "9b", 0.0477, 0.688, 0.7716]], "relaxed_in": "r²SCAN+U (U = 2.4 eV on Ni)", "starting_structure": "a calculated one from the Alexandria database"}, "values": {"spontaneous_polarisation_μC_per_cm2": 87.2, "switching_barrier_upper_bound_meV_per_atom": 225, "polar_well_depth_upper_bound_meV_per_atom": 70.6, "ideal_switching_field_upper_bound_MV_per_cm": 119, "its_components_along_the_axes_μC_per_cm2": {"c": -87.2}, "quanta_between_branches_μC_per_cm2": {"c": 196}, "shifts_along_the_polarisation_Å": {"Bi": 0.32, "Ni1": 0.1, "Ni2": 1.82, "In": 0.4, "O1": -0.15, "O2": 0.15}, "reference_band_gap_eV": 0.47, "reference_energy_above_the_crystal_meV_per_atom": 70.6, "reference_structure": {"space_group": "R-3", "cell": {"a": 5.334, "c": 14.995}, "sites": [["Bi", "3a", 0, 0, 0], ["Ni", "6c", 0, 0, 0.19], ["In", "3b", 0, 0, 0.5], ["O", "18f", 0.0022, 0.3029, 0.093]]}}, "ground_state": {"method": "r²SCAN+U", "program": "dft", "energy_above_hull_meV_per_atom": 0, "magnetic_order": "ferrimagnetic"}, "notes_on_the_results": {"notes": ["Those differ slightly, which adds to the error of any difference between the runs, and can by itself fail a check.", "The path has a hump, 45% of the way from the crystal to the reference. It may be far smaller or absent on a better path, and another route could be easier. Without the hump, the barrier would be the reference's own height.", "The path has a gap at every point that was calculated.", "Another reference, in space group R32, lies 157 meV per atom above the crystal. It gives no polarisation, since it came out with no gap, or one under 0.15 eV, which in a magnet may be a failing of the calculation.", "The search went on to far references, which take a large shear, or a shift of over 1.2 Å for some atom or 0.56 Å as a root mean square, but any that DFT was given couldn't be relaxed, or changed too far as it relaxed.", "The remaining notes are on the crystal's structure and ground state.", "Its opposed Ni moments are equal, as in an antiferromagnet, and it counts as ferrimagnetic only because no symmetry relates their sites."]}, "run_times": {"this_property": ["r²SCAN+U relaxation, 4 runs (10 atoms, spin-polarised): from 12 s (7×7×7 k-mesh, 2 steps) to 24 s (196 k-points, 10 steps) on 16 vCPUs (AMD EPYC), summing to 71 s.", "r²SCAN+U single point, 3 runs (10 atoms, spin-polarised): from 10 s (7×7×7 k-mesh) to 14 s (9×9×9 k-mesh) on 16 vCPUs (AMD EPYC), summing to 37 s.", "r²SCAN+U single point with band energies, 2 runs (10 atoms, 7×7×7 k-mesh, spin-polarised): 11 s (bands at 10 k-points) and 22 s (bands at 173 k-points) on 16 vCPUs (AMD EPYC).", "r²SCAN+U single point with Berry-phase polarisation, 5 runs (10 atoms, 7×7×7 k-mesh, spin-polarised): 11 to 13 s each on 16 vCPUs (AMD EPYC), summing to 58 s.", "r²SCAN+U single point with Berry-phase polarisation, 7 runs (10 atoms, 7×7×7 k-mesh, spin-polarised): 27 to 50 s each on 4 vCPUs, summing to 4.7 min.", "The learned potential PET-OMat, screening of polarisation-switching paths (10 atoms, 6 paths): 37 s on 4 vCPUs (AMD EPYC).", "r²SCAN+U relaxation, with its SCF unconverged (10 atoms, 196 k-points, spin-polarised, 19 steps): 5.0 min on 16 vCPUs (AMD EPYC).", "r²SCAN+U relaxation (10 atoms, 196 k-points, spin-polarised, 30 steps): 8.4 min on 16 vCPUs (AMD EPYC).", "Together these used 4.8 vCPU-hours."]}}